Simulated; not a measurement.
{"formula": "Hf6IrIn2", "space_group": "P-62m", "property": "Mössbauer parameters", "of": {"nucleus": "193Ir"}, "method": {"name": "r²SCAN", "program": "dft", "known_error": "These runs use's own PAW data, which differ from the ground state's."}, "notes": ["Spin–orbit coupling is left out, which can move the gradients at and beside Hf, Ir and In. In our tests it moved some heavy elements' by next to nothing, and Bi's in Bi₂Se₃ by over half."], "structure": {"cell": {"a": 8.077, "c": 3.402}, "sites": [["Hf", "3f", 0.3886, 0, 0], ["Hf", "3g", 0.7464, 0, 0.5], ["Ir", "1a", 0, 0, 0], ["In", "2d", "1/3", "2/3", 0.5]], "relaxed_in": "r²SCAN", "starting_structure": "a calculated one from the Alexandria database"}, "values": {"sites": {"Ir": {"isomer_shift_mm_per_s": 2.55, "quadrupole_splitting_mm_per_s": 7.98, "Vzz_1e21_V_per_m2": 51.7, "asymmetry": 0, "Vzz_axis": "along c"}}}, "ground_state": {"method": "r²SCAN", "program": "dft", "energy_above_hull_meV_per_atom": 7, "magnetic_order": "none"}, "notes_on_the_results": {"notes": ["The parameters are for atoms at rest. Velocities are for the γ ray of 73 keV. The splitting has the sign of eQVzz, for the ground level's tabulated quadrupole moment Q of +751 mb (Stone, IAEA, INDC(NDS)-0833, 2021).", "By Löwdin's projections in the DFT code, Ir's d orbitals hold 7.89 electrons, and dxy + dx²−y² − (dxz + dyz)/2 − dz² is −0.02, with z along the axis of Vzz. These counts move charge from anions to cations, so they compare only between sites with like neighbours, and to about 0.03 electron. A positive imbalance makes Vzz more positive, but uneven p orbitals, which aren't counted, often outweigh it.", "The isomer shift is against Ir metal, from the density at the nucleus by a straight line that is fitted to the measured shifts of 7 sites. So few sites make the known error itself unsure, and five of them are complex ions, which we calculated in salts of our own choice."]}, "run_times": {"this_property": ["r²SCAN single point with electric field gradients (9 atoms, 2,400 k-points): 3.4 min on 4 vCPUs (Intel Xeon).", "r²SCAN single point with electric field gradients on a coarser k-mesh as a check (9 atoms, 1,216 k-points): 65 s on 4 vCPUs (Intel Xeon).", "r²SCAN single point (9 atoms, 540 k-points): 51 s on 4 vCPUs (AMD EPYC).", "Together these used 21 vCPU-minutes."]}}